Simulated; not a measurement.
{"material": "amorphous Sb₃₆Se₆₄", "nominal_atomic_percent": {"Sb": 36.0, "Se": 64.0}, "how_its_cells_were_made": "A learned potential (a NEP) cooled 6 melts of about 100 atoms (starting temperature 1200 K) at 0.7 to 2.1 K/ps, under 0.3 GPa, and another, PET-MAD, annealed them. VASP, in r²SCAN+rVV10 without spin, then relaxed each glass's atoms and volume at 0 K. The melts were cooled under a load, which was chosen to bring six trial glasses near their measured densities. So fast a quench leaves more disorder than a real glass has, and the composition may really crystallise or unmix.", "cells": 6, "density": {"method": "The volume that VASP's r²SCAN+rVV10 gave after the learned potential's quench.", "known_error": "It was about 4% under the measured density in 32 chalcogenide glasses and films.", "g_per_cm3": 5.14}, "thermal_conductivity": {"method": "Calculated by the harmonic theory of Allen and Feldman, in r²SCAN+rVV10 without spin, by our plane-wave PAW DFT code. That relaxed each cell's atoms again at its volume, to 0.003 eV/Å, and found its force constants by perturbation theory, at 300 eV and Γ. They were interpolated to 4×4×4 wavevectors, with the long-ranged forces of the Born charges. Those forces are left out in cells 1, 2, 4, 5 and 6, where the filled and empty levels at that k-point, which may be a defect's, lie within 0.5 eV, and the levels there are smeared by 0.05 eV. A mode's diffusivity sums its couplings to the others by the heat flux, and we gave that sum's delta function a Gaussian's standard deviation of 0.32 to 0.34 meV, which is four spacings of the lower half of the modes. The modes have Bose–Einstein statistics, and the structure is frozen at every temperature. Anharmonicity, the long free paths of sound waves, any electrons' heat and a film's interfaces are left out.", "known_error": "It usually reads low, and it failed its check on changes. For about 35 chalcogenide glasses and films at room temperature, it gave a median of about 0.75 of the measured value, and 0.6 to 1.15 for eight in ten. Most bulk selenides read about 0.7, as did Ge₂Sb₂Te₅, the best-measured film, while one laboratory's films and two Te-rich glasses mostly read high. It followed the changes among bulk Ge–Ga–Se glasses, but among like tellurides it did worse than assuming none. Other temperatures are unchecked, and many such glasses soften or crystallise below 600 K.", "numerical_tests": "In tests on about ten chalcogenide cells, another k-point moved the value at 300 K by up to 4%, and the recommended 500 eV by about 1% at most. Leaving out the Born charges' forces lowered it by 2 to 6%. VASP's force constants, with our own sum, gave 7% more in one cell. Twice the atoms moved GeSe₂'s by −1 ± 3%.", "cautions": ["Some of these results are doubtful; see the notes after them."], "at_300_k_w_per_m_k": 0.166, "its_standard_error_over_the_cells": 0.004, "by_cell_at_300_k_w_per_m_k": {"1": 0.163, "2": 0.179, "3": 0.152, "4": 0.164, "5": 0.169, "6": 0.169}, "thermal_diffusivity_at_300_k_mm2_per_s": 0.126, "by_temperature_w_per_m_k": {"100 K": 0.15, "150 K": 0.159, "200 K": 0.163, "250 K": 0.165, "300 K": 0.166, "400 K": 0.167, "500 K": 0.168, "600 K": 0.168}, "notes_on_the_results": {"cautions": ["In cells 5 and 6, some interpolated modes away from Γ are imaginary, and are left out."]}}, "minimum_thermal_conductivity": {"method": "Cahill and Pohl's formula, for comparison, with the speeds of sound from Voigt's averages of VASP's r²SCAN+rVV10 elastic constants. For those a learned potential proposed how the ions follow a strain.", "known_error": "It reads high. For about 35 chalcogenides, the value at 300 K was a median 1.3 times the measured one, and 1.1 to 2.1 for eight in ten. Such cells' Young's moduli average about 14% under the measured ones, so the speeds are probably a little low.", "longitudinal_and_transverse_speeds_km_per_s": [2.2, 1.18], "at_300_k_w_per_m_k": 0.26, "at_high_temperature_w_per_m_k": 0.26}, "thermodynamics": {"method": "Our harmonic sums over the same r²SCAN+rVV10 modes of our DFT code, at constant volume.", "known_error": "They weren't checked against measurements. They leave out anharmonicity, expansion, the glass transition and the configurational entropy.", "heat_capacity_j_per_g_k": {"100 K": 0.203, "150 K": 0.232, "200 K": 0.245, "250 K": 0.251, "300 K": 0.255, "400 K": 0.259, "500 K": 0.261, "600 K": 0.262}, "vibrational_entropy_at_300_k_j_per_k_and_mole_of_atoms": 45.1, "zero_point_energy_mev_per_atom": 21.8}, "vibrations": {"method": "Our sums over the same harmonic r²SCAN+rVV10 modes and Allen–Feldman diffusivities of our DFT code, with the cells pooled. A participation ratio is 1 where all atoms share a mode's energy equally.", "known_error": "They weren't checked against measurements. In four cells of various glasses, VASP's wavenumbers agreed within about 5 cm⁻¹ (root mean square). So small a cell describes the lowest band poorly, and overstates a localised mode's participation ratio.", "columns": ["per cent of the modes", "their mean diffusivity in mm²/s", "per cent of the conductivity at 300 K", "their mean participation ratio at Γ", "per cent of the infrared intensity at Γ, by the Born charges of cell 3"], "by_wavenumber_per_cm": {"0 to 20": [2.9, 0.478, 11.3, 0.47, 0.3], "20 to 40": [9.9, 0.29, 23.6, 0.51, 1.5], "40 to 60": [12.8, 0.197, 20.5, 0.48, 3.5], "60 to 80": [12.7, 0.144, 14.9, 0.46, 5.8], "80 to 100": [11.7, 0.106, 10.1, 0.39, 8.6], "100 to 120": [8.0, 0.07, 4.5, 0.29, 6.0], "120 to 140": [4.0, 0.041, 1.3, 0.15, 3.6], "140 to 160": [4.3, 0.038, 1.3, 0.12, 15.7], "160 to 180": [7.3, 0.06, 3.4, 0.22, 23.4], "180 to 200": [9.3, 0.062, 4.4, 0.29, 16.1], "200 to 220": [10.7, 0.051, 4.1, 0.26, 9.6], "220 to 240": [4.7, 0.021, 0.7, 0.13, 2.8], "240 to 260": [1.1, 0.001, 0.0, 0.02, 2.0], "260 to 280": [0.5, 0.0, 0.0, 0.02, 0.1], "300 to 320": [0.1, 0.003, 0.0, 0.02, 1.1]}}, "notes_on_the_results": {"remarks": ["1 of the 6 melts showed Bragg peaks at first, and ended amorphous only when cooled again, faster."]}, "run_times": ["r²SCAN+rVV10 relaxation, perturbation theory and Allen–Feldman sums in our DFT code, 5 runs (100 atoms): 821 to 1,234 s each on 16 vCPUs (AMD EPYC).", "r²SCAN+rVV10 relaxation, perturbation theory with a field and Allen–Feldman sums in our DFT code (100 atoms): 1,026 s on 16 vCPUs (AMD EPYC)."]}